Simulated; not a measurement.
{"formula": "NbON", "space_group": "P2_1/c", "property": "point defect", "of": {"defect": "interstitial H"}, "method": {"name": "r²SCAN supercell at one k-point, searched from several starting structures in PBEsol, corrected for its size, and set against HSE06's band edges", "program": "VASP 6.6.1, with our DFT code for the band edges and the permittivity, and pydefect 0.10.1 for the correction", "known_error": "Hydrogen's levels were 0.07 eV from measured ones on average in eight semiconductors; formation energies were 0.5 eV off for Schottky and Frenkel pairs, nearly all in halides, and a like calculation of neutral oxygen vacancies was 0.8 eV off."}, "notes": ["Charges from +1 to −1 were calculated, in a supercell of 96 atoms whose images lie 10.4 Å apart. There, at one mean-value k-point, away from Γ, VASP relaxed eleven defect structures with PBEsol, and then, with r²SCAN, the best at each charge that the defect held. A relaxation stops, often at its first step in the second functional, once it is predicted to gain under 4 meV more in the first or 8 meV in the second, and that gain is counted. One that runs out of steps may have up to 50 meV left. The size correction (after Kumagai and Oba) uses a static permittivity of 22 to 40 by axis.", "The remaining notes are on the crystal's structure and ground state.", "The gap in r²SCAN is typically 20 to 30% too narrow, by our tests."], "values": {"host_band_gap_eV": 2.76, "stable_charges": [1, 0, -1], "transition_levels": [{"charges": "+1/0", "above_valence_band_eV": 2.75, "below_conduction_band_eV": 0.02, "kind": "shallow donor"}, {"charges": "0/-1", "above_valence_band_eV": 2.75, "below_conduction_band_eV": 0.01}], "formation_energy_with_fermi_level_at_valence_band_top_eV": {"+1": -0.81, "0": 1.94, "-1": 4.69}, "formation_energy_with_fermi_level_in_mid_gap_eV": 0.57, "growth_for_these_energies": {"favours_the_defect": "most", "chemical_potentials_from_elements_at_0_K_eV": {"H": -0.71}, "in_equilibrium_with": ["H₂ gas at 1000 K and 1 bar"]}}, "structure": {"cell": {"a": 4.982, "b": 5.04, "c": 5.197, "beta": 99.72}, "sites": [["Nb", "4e", 0.2074, 0.0483, 0.2804], ["O", "4e", 0.4394, 0.1782, 0.6503], ["N", "4e", 0.0547, 0.7451, 0.5253]], "relaxed_in": "r²SCAN", "starting_structure": "a measured one from the Crystallography Open Database"}, "ground_state": {"method": "r²SCAN", "program": "our DFT code", "energy_above_hull_meV_per_atom": 0, "magnetic_order": "none"}, "notes_on_the_results": {"notes": ["Aligned by the mean electrostatic potential, HSE06's valence-band top lies 0.52 eV below r²SCAN's, and its conduction-band bottom 0.29 eV above r²SCAN's, whose gap is 1.95 eV with the supercell's settings. Unless it is said below, a deep level stays put while those edges move, so its depth changes by that edge's shift.", "The level (+1/0) is shallow: no deeper state of its electron was found by a search that began in PBEsol, and a hydrogen-like model with a calculated band mass of 1.1 free-electron masses binds it by roughly 0.019 eV.", "At a charge of +1, it has 1 O at 0.99 Å. At a charge of −1, it has 2 Nb at 1.87 Å, 1 O at 1.96 Å and 4 N at 2.05 to 2.18 Å.", "H₂ is taken as no richer than at 1000 K and 1 bar, and all else is at 0 K. Steam and hydrogen's other gaseous compounds are counted only as solids at 0 K, so in a crystal that hydrogen reduces easily the true formation energy is higher. With the Fermi level less than 0.81 eV above the valence-band top its energy is below zero, so it would form until it had pushed the Fermi level back.", "The level (0/−1) lies so near the conduction-band bottom that the charge −1 may not be stable. Only its likeliest places were calculated, so a lower one may have been missed. Only the nearest neighbours are listed, so longer bonds may be left out. In such a compound of Nb, HSE06's gap may be too wide as well as too narrow, and the levels' depths err with it. The edges' error also passes into the formation energies of charged states, and of those with a shallow or localised carrier."]}, "run_times": {"this_property": ["Our DFT code, r²SCAN single point (12 atoms, 80 k-points): 10 s on 4 vCPUs (Intel Xeon Platinum 8488C).", "Our DFT code, HSE06 single point with band energies (12 atoms, 80 k-points, bands at 5 k-points): 65 s on 16 vCPUs (AMD EPYC).", "Our DFT code, r²SCAN single point with band energies (12 atoms, 160 k-points, bands at 4 k-points): 11 s on 4 vCPUs (AMD EPYC).", "Our DFT code, r²SCAN DFPT Γ-point phonons, permittivity and Born charges with their ground state (12 atoms, 120 k-points, further k-points of its own for the field's response): 26 s on 16 vCPUs (AMD EPYC).", "pydefect, finite-size charge corrections, 14 runs: 2 to 3 s each on 4 vCPUs (AMD EPYC), summing to 36 s.", "Its runs, timed or not, include those on the perfect crystal, and any on an element, but not those behind its hull of competing phases."]}}